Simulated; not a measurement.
{"material": "amorphous Bi₁₃Al₈Te₇₉ oxide", "family": "optical oxide films and glasses", "design": {"base": "Te", "second": "Bi", "second_percent": 13, "third": "Al", "third_percent": 8, "fourth": null, "fourth_percent": 0}, "nominal_atomic_percent": {"Al": 2.76, "Bi": 4.49, "O": 65.46, "Te": 27.29}, "method": "One cell of this glass, which learned potentials quenched from the melt and DFT then relaxed. One cell's values scatter about the glass's. Springs kept the hot anions from pairing. So fast a quench leaves more disorder than a real glass has, and the composition may really crystallise or unmix. VASP then calculated the cells in r²SCAN+rVV10 at one k-point, without spin. A learned potential proposes how the ions follow a strain or a field, and directions in which it slides are pinned. That can leave one cell's modulus a fifth too high. The moduli are Voigt's averages, an upper bound. Neighbours are counted within 1.32 times the cation's usual distance to its three nearest anions, and their means are over the cations. The mean bond length averages each kind of bond's median. The formation energy is from the elements' crystals and molecules, with no correction. The electrons' responses are plain r²SCAN's. The spectrum is of independent electrons on a finer mesh, with the empty bands raised by HSE06's shift. Tauc's line is fitted where α is 30,000 to 200,000 per cm, and no gap is given where it ends well below the cells' lowest transitions. The index is at 633 nm, from ε∞ in a finite field, with that spectrum's dispersion.", "check_against_measurements": {"summary": "Against measurements on dense films and bulk glasses of oxides and oxynitrides, this method's mean error, and its root-mean-square error in a change, were: density 1% low and 5% (45 cases); Young's modulus 18% low and 21% (29 cases); index 1% high and 3% (34 cases); dielectric constant κ 3% low and 37% (76 cases); Tauc gap 13% low and 23% (31 cases, and 1 with no value). Over amorphous materials of all sorts, they were 1% high and 2% for 50 bond lengths, and 1% high and 13% for 53 coordination numbers. No formation energy or thermal conductivity was compared.", "properties": {"density": {"bar": "met", "least_change_taken_as_resolved": "12%"}, "Young's modulus": {"bar": "missed, with an error in a change of 21% (23% among films), against a bar of 11% and 64% for predicting no change", "least_change_taken_as_resolved": "26%"}, "refractive index": {"bar": "missed, with an error in a change of 4.1% among films, against a bar of 3.5% and 19% for predicting no change", "least_change_taken_as_resolved": "7%"}, "dielectric constant κ": {"bar": "missed, with an error in a change of 37% (45% among films), against a bar of 15% and 90% for predicting no change", "least_change_taken_as_resolved": "57%"}, "Tauc gap": {"bar": "missed, with an error in a change of 23%, against a bar of 9% and 39% for predicting no change", "least_change_taken_as_resolved": "26%"}, "mean bond length": {"bar": "missed, with an error in a change of 2.7% among films, against a bar of 2% and 22% for predicting no change", "least_change_taken_as_resolved": "4%"}, "mean coordination number": {"bar": "missed, with an error in a change of 13% (15% among films), against a bar of 10% and 69% for predicting no change", "least_change_taken_as_resolved": "17%"}}}, "atoms_in_the_cell": {"Al": 3, "Bi": 5, "O": 66, "Te": 27}, "density_g_per_cm3": 5.905, "youngs_modulus_gpa": 46.71, "mean_coordination": 4.2, "mean_bond_length_angstrom": 2.009, "formation_energy_ev_per_atom": -1.287, "bulk_modulus_gpa": 34.916, "shear_modulus_gpa": 18.288, "failures": [], "structure_from_the_learned_potential": {"cubic_cell_side_angstrom": 11.54, "positions_angstrom": {"Al": [[8.848, 0.351, 5.48], [11.192, 4.779, 0.006], [2.567, 4.668, 0.25]], "Bi": [[6.423, 10.306, 7.561], [2.257, 6.821, 3.212], [1.09, 5.055, 6.474], [10.779, 4.788, 3.188], [7.206, 2.847, 3.05]], "O": [[1.433, 8.957, 7.713], [3.77, 4.645, 1.541], [7.853, 8.008, 7.355], [7.193, 0.715, 6.484], [2.525, 3.047, 11.02], [9.765, 5.543, 0.653], [11.527, 9.572, 1.476], [4.426, 4.762, 4.091], [11.183, 3.357, 6.349], [10.615, 8.087, 6.25], [1.254, 0.262, 2.971], [10.508, 9.867, 8.494], [4.986, 11.056, 5.41], [8.941, 2.195, 4.996], [5.396, 6.752, 5.472], [5.726, 0.353, 9.068], [0.957, 5.198, 4.356], [2.584, 6.818, 5.704], [2.306, 7.638, 1.048], [9.001, 1.139, 11.383], [9.159, 7.253, 10.148], [9.465, 9.097, 3.307], [4.361, 6.406, 8.084], [4.14, 8.808, 4.664], [6.217, 9.051, 9.415], [8.581, 2.068, 8.838], [2.041, 10.813, 5.543], [3.003, 1.081, 9.119], [3.098, 5.598, 10.418], [1.043, 4.996, 1.017], [7.327, 6.749, 0.352], [2.935, 8.265, 9.761], [7.755, 0.014, 4.001], [2.024, 9.022, 3.412], [9.416, 5.864, 8.11], [11.455, 7.648, 11.06], [5.048, 2.46, 2.496], [7.187, 4.399, 9.347], [10.406, 0.182, 4.354], [5.488, 8.916, 0.244], [6.563, 2.286, 11.015], [6.992, 4.869, 2.359], [2.592, 3.754, 5.772], [0.08, 7.357, 3.127], [6.76, 3.841, 4.998], [5.137, 7.019, 2.156], [9.188, 2.962, 1.889], [9.48, 4.93, 4.902], [3.634, 1.776, 4.655], [7.176, 5.386, 6.831], [7.119, 8.78, 2.806], [11.37, 5.219, 9.842], [2.923, 10.371, 1.059], [11.046, 2.998, 11.435], [8.612, 10.05, 5.958], [1.062, 11.482, 7.941], [4.385, 0.765, 11.355], [1.373, 0.654, 11.244], [8.084, 10.806, 9.025], [4.785, 2.082, 6.905], [8.278, 9.327, 0.062], [6.23, 10.907, 1.898], [2.221, 3.29, 8.181], [3.898, 10.318, 7.687], [11.532, 2.672, 3.126], [9.858, 0.571, 7.037]], "Te": [[9.682, 0.257, 8.9], [11.463, 9.25, 3.388], [7.562, 6.252, 8.479], [6.755, 10.184, 10.828], [3.205, 10.472, 4.166], [9.122, 7.39, 0.565], [9.275, 3.589, 6.242], [1.489, 2.172, 9.677], [8.131, 10.47, 2.489], [4.023, 7.823, 6.368], [3.549, 3.361, 3.165], [4.261, 6.969, 9.897], [0.029, 10.043, 6.917], [5.736, 1.219, 5.313], [5.447, 4.844, 5.924], [8.184, 3.086, 10.39], [5.876, 5.649, 1.086], [4.949, 1.827, 9.84], [10.851, 6.937, 9.234], [2.789, 0.686, 0.974], [2.833, 2.054, 6.592], [5.315, 9.105, 2.116], [8.805, 8.196, 5.682], [10.316, 1.689, 1.084], [1.345, 8.935, 0.162], [2.468, 10.336, 8.825], [0.42, 1.259, 4.335]]}}, "structure_relaxed_by_dft": {"cubic_cell_side_angstrom": 11.653, "positions_angstrom": {"Al": [[8.909, 0.343, 5.53], [11.305, 4.828, 11.642], [2.584, 4.7, 0.271]], "Bi": [[6.471, 10.442, 7.67], [2.235, 6.905, 3.288], [1.113, 5.026, 6.504], [10.905, 4.774, 3.183], [7.313, 2.934, 3.149]], "O": [[1.43, 9.048, 7.827], [3.758, 4.67, 1.603], [7.952, 8.097, 7.435], [7.23, 0.693, 6.523], [2.551, 3.113, 11.072], [9.903, 5.635, 0.656], [0.016, 9.606, 1.476], [4.467, 4.808, 4.177], [11.238, 3.398, 6.342], [10.698, 8.219, 6.381], [1.224, 0.238, 3.015], [10.611, 10.024, 8.571], [5.036, 11.151, 5.481], [8.973, 2.2, 5.065], [5.388, 6.807, 5.565], [5.751, 0.328, 9.172], [0.959, 5.238, 4.381], [2.578, 6.864, 5.751], [2.287, 7.695, 1.087], [9.066, 1.233, 11.438], [9.278, 7.331, 10.271], [9.586, 9.253, 3.294], [4.344, 6.475, 8.19], [4.139, 8.868, 4.742], [6.294, 9.148, 9.53], [8.652, 2.108, 8.872], [2.067, 10.876, 5.589], [3.045, 1.063, 9.222], [3.14, 5.675, 10.593], [1.041, 5.019, 1.013], [7.451, 6.757, 0.357], [2.958, 8.324, 9.891], [7.841, 0.003, 4.025], [2.037, 9.119, 3.451], [9.495, 5.944, 8.212], [11.6, 7.731, 11.14], [5.166, 2.57, 2.563], [7.283, 4.459, 9.353], [10.482, 0.195, 4.408], [5.593, 8.998, 0.286], [6.63, 2.346, 11.007], [7.112, 4.985, 2.462], [2.598, 3.704, 5.784], [0.062, 7.458, 3.219], [6.788, 3.881, 5.108], [5.266, 7.113, 2.181], [9.258, 3.007, 1.881], [9.501, 4.883, 4.844], [3.702, 1.741, 4.717], [7.223, 5.506, 6.879], [7.207, 8.909, 2.865], [11.463, 5.297, 9.94], [3.037, 10.515, 1.062], [11.127, 3.054, 11.549], [8.674, 10.158, 6.016], [1.107, 11.562, 8.028], [4.464, 0.867, 11.476], [1.454, 0.687, 11.349], [8.165, 10.95, 9.08], [4.826, 2.062, 6.961], [8.341, 9.378, 0.064], [6.31, 10.992, 1.907], [2.252, 3.251, 8.215], [3.921, 10.352, 7.786], [11.599, 2.655, 3.168], [9.934, 0.577, 7.079]], "Te": [[9.753, 0.281, 8.933], [11.573, 9.358, 3.388], [7.636, 6.311, 8.541], [6.83, 10.241, 10.956], [3.225, 10.532, 4.221], [9.228, 7.453, 0.56], [9.339, 3.626, 6.251], [1.557, 2.174, 9.752], [8.227, 10.588, 2.523], [4.002, 7.874, 6.429], [3.629, 3.426, 3.195], [4.281, 7.024, 9.998], [0.053, 10.144, 7.023], [5.76, 1.201, 5.364], [5.497, 4.909, 6.008], [8.256, 3.129, 10.408], [6.012, 5.729, 1.164], [5.0, 1.831, 9.901], [10.937, 6.999, 9.332], [2.861, 0.694, 0.963], [2.883, 2.018, 6.613], [5.418, 9.222, 2.154], [8.905, 8.314, 5.789], [10.368, 1.742, 1.043], [1.36, 8.973, 0.16], [2.5, 10.417, 8.924], [0.397, 1.236, 4.361]]}}, "run_times": ["melt and quench on the learned potential PET-MAD-S 1.6 (with VASP's single points, to correct its pressure), 6 runs (99 to 101 atoms): 3,565 to 7,773 s each on 4 vCPUs (AMD EPYC, Intel Xeon).", "r²SCAN+rVV10 relaxation in VASP, 6 runs (99 to 101 atoms): 460 to 1,570 s each on 16 vCPUs (AMD EPYC).", "r²SCAN response to a field in VASP, 4 runs (99 to 101 atoms): 1,471 to 6,855 s each on 16 vCPUs (AMD EPYC).", "a step, with no result: 1,917 s on 16 vCPUs (Intel Xeon).", "r²SCAN+rVV10 elastic constants in VASP, with no result: 1,122 s on 16 vCPUs (AMD EPYC).", "HSE06 levels in VASP, 4 runs (99 to 101 atoms): 178 to 265 s each on 16 vCPUs (AMD EPYC, Intel Xeon).", "r²SCAN optical spectrum in VASP, 4 runs (99 to 101 atoms): 609 to 845 s each on 16 vCPUs (AMD EPYC).", "r²SCAN+rVV10 force constants in VASP, 3 runs (99 to 101 atoms): 538 to 656 s each on 16 vCPUs (AMD EPYC).", "r²SCAN+rVV10 elastic constants in VASP, 5 runs (99 to 101 atoms): 818 to 2,106 s each on 16 vCPUs (AMD EPYC, Intel Xeon)."]}